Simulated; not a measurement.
{"formula": "HfZrIrCu", "space_group": "F-43m", "property": "relaxed structure and formation energy", "method": {"name": "r²SCAN", "program": "dft", "known_error": "On alloys and other crystals with few anions or none in our tests, it missed measured formation enthalpies by 0.05 eV per atom and volumes by 1.5% on average. Its competing phases and elements may have used any of our builds. Put on one zero, their energies agreed within 0.13 meV per atom in nine of ten, but about one magnetic run in fifty ended in another state."}, "notes": ["A learned potential took the relaxation's first steps, and DFT finished it. No distortion of lower symmetry was looked for, except any that an order of spins or orbitals brings, so the crystal may be unstable against one.", "The values with spin–orbit coupling rest on a further run, with no atom moved. All the others leave it out.", "The hull is built from a list of measured and predicted phases of these elements, in the same method. Most of those were relaxed by a learned potential and then loosely by DFT, which in a few left the potential's cell as it was.", "In our tests the cohesive energies of 22 transition metals missed by 0.4 eV per atom on average, and a compound carries its elements' errors in proportion.", "The states at the Fermi level are averaged over about 0.1 eV.", "The formation energy is relative to hcp Hf, ω-Zr (lower in r²SCAN than its usual form), fcc Ir and fcc Cu.", "Our list of phases has no other structure of this formula, so none was compared."], "values": {"formation_energy_eV_per_atom": -0.574, "energy_above_hull_meV_per_atom": 76, "cohesive_energy_eV_per_atom": 6.34, "band_gap_eV": 0.0, "states_at_fermi_level_per_eV_per_atom": 0.71, "unenhanced_sommerfeld_coefficient_mJ_per_K2_per_mol_of_atoms": 1.68, "density_g_per_cm3": 12.55, "volume_Å3_per_atom": 17.38, "magnetic_order": "none", "formation_energy_with_spin_orbit_eV_per_atom": -0.581, "band_gap_with_spin_orbit_eV": 0.0, "states_at_fermi_level_with_spin_orbit_per_eV_per_atom": 0.72, "dimensions_of_bonding": 3, "is_polar": false, "nearest_neighbours_Å": {"Hf–Cu": 2.83, "Hf–Ir": 2.83, "Zr–Ir": 2.83}, "neighbours": {"Hf": "4 Ir at 2.83 Å, 4 Cu at 2.83 Å and 6 Zr at 3.26 Å", "Zr": "4 Ir at 2.83 Å, 4 Cu at 2.83 Å and 6 Hf at 3.26 Å", "Ir": "4 Zr at 2.83 Å, 4 Hf at 2.83 Å and 6 Cu at 3.26 Å", "Cu": "4 Hf at 2.83 Å, 4 Zr at 2.83 Å and 6 Ir at 3.26 Å"}, "lowest_mixture_of_other_formulas": [{"formula": "Hf2IrCu", "space_group": "P2_1/m", "share_of_atoms": 0.5, "formation_energy_eV_per_atom": -0.662, "structure_is_by_analogy": true}, {"formula": "Zr2IrCu", "space_group": "P2_1/m", "share_of_atoms": 0.5, "formation_energy_eV_per_atom": -0.639, "structure_is_from": "Alexandria"}], "energy_above_that_mixture_meV_per_atom": 76}, "structure": {"cell": {"a": 6.527}, "sites": [["Hf", "4a", 0, 0, 0], ["Zr", "4b", 0.5, 0.5, 0.5], ["Ir", "4c", 0.25, 0.25, 0.25], ["Cu", "4d", 0.75, 0.75, 0.75]], "relaxed_in": "r²SCAN", "before_relaxation": {"source": "a calculated one from the Alexandria database", "space_group": "F-43m", "cell": {"a": 6.56}, "sites": [["Hf", "4a", 0, 0, 0], ["Zr", "4b", 0.5, 0.5, 0.5], ["Ir", "4c", 0.25, 0.25, 0.25], ["Cu", "4d", 0.75, 0.75, 0.75]]}}, "notes_on_the_results": {"notes": ["No lower state came from starting with parallel or opposed spins."]}, "run_times": {"relaxation_and_ground_state": ["The learned potential PET-MAD, first guess at the structure, which DFT may not use (4 atoms): 17 s on 4 vCPUs (AMD EPYC).", "r²SCAN single point, 7 runs: from 6 s (4 atoms, 8×8×8 k-mesh, light settings) to 27 s (8 atoms, 256 k-points, spin-polarised, light settings) on 4 vCPUs (AMD EPYC), summing to 92 s.", "r²SCAN relaxation, 2 runs (4 atoms, 4 steps): 9 s (8×8×8 k-mesh) and 18 s (15×15×15 k-mesh) on 4 vCPUs (AMD EPYC).", "r²SCAN single point with band energies (4 atoms, 9×9×9 k-mesh, bands at 108 k-points): 10 s on 4 vCPUs (AMD EPYC).", "r²SCAN single point with density of states (4 atoms, 2,000 k-points): 12 s on 4 vCPUs (AMD EPYC).", "r²SCAN+SOC single point with density of states (4 atoms, 2,000 k-points): 12 s on 16 vCPUs (AMD EPYC).", "Together these used 14 vCPU-minutes."]}}